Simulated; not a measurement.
{"formula": "VCr3", "space_group": "Fm-3m", "property": "plasma frequency and Fermi velocity", "method": {"name": "r²SCAN", "program": "The DFT code and BoltzTraP2 26.3.1", "known_error": "In our tests on 28 metals, its plasma frequencies missed the measured ones by 13% in the median and were mostly too high, most of all in the magnets Fe and FeSn, at 1.7 and 2.6 times the measured."}, "notes": ["BoltzTraP2 interpolated the bands from 145 irreducible k-points. The sums over the Fermi surface are at 300 K, without spin–orbit coupling. The plasma frequency is Drude's, unscreened. All electrons are taken to have one mean free path λ, which isn't calculated. Correlations that make electrons heavier are left out.", "These are the figures of the magnetic order that is given, and can change much with that order.", "The remaining notes are on the crystal's structure and ground state.", "r²SCAN puts the magnetic metals Cr, Fe and Co too low in energy beside many of their compounds, so one that has been made can seem unstable, most of all where that element is among its competing phases.", "r²SCAN can give a metal moments that are too large, or that the real one lacks, and can choose the wrong order."], "structure": {"cell": {"a": 5.898}, "sites": [["V", "4a", 0, 0, 0], ["Cr", "4b", 0.5, 0.5, 0.5], ["Cr", "8c", 0.25, 0.25, 0.25]], "relaxed_in": "r²SCAN", "starting_structure": "a calculated one from the Alexandria database"}, "values": {"plasma_frequency_eV": 5.18, "rms_fermi_velocity_1e5_m_per_s": 4.77, "resistivity_times_mean_free_path_1e-16_ohm_m2": 9.54, "spin_polarisation_of_current_percent": -14}, "ground_state": {"method": "r²SCAN", "program": "dft", "energy_above_hull_meV_per_atom": 37, "magnetic_order": "ferrimagnetic"}, "notes_on_the_results": {"notes": ["The mean plasma frequency is 3.40 eV for the majority spin and 3.91 eV for the minority spin, which add in squares. In these sums the two spins have 0.13 and 0.45 states per eV and atom, with root-mean-square velocities of 6.62 and 4.08 × 10⁵ m/s. With one relaxation time, the current's spin polarisation is 14%, in favour of the minority spin."]}, "run_times": {"this_property": ["r²SCAN single point with band energies, 3 runs (4 atoms, 16×16×16 k-mesh, spin-polarised): from 19 s (bands at 56 k-points) to 30 s (bands at 320 k-points) on 4 vCPUs (Intel Xeon), summing to 76 s.", "BoltzTraP2, band interpolation and Boltzmann transport, 2 runs (4 atoms, 8 bands): 11 s (56 irreducible k-points) and 11 s (145 irreducible k-points) on 4 vCPUs (AMD EPYC).", "Together these used 6.5 vCPU-minutes."]}}